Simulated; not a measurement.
{"formula": "HgZnS2", "space_group": "Pna2_1", "property": "relaxed structure and formation energy", "method": {"name": "r²SCAN", "program": "dft", "known_error": "On compounds other than oxides and halides in our tests, it missed measured formation enthalpies by 0.06 eV per atom and volumes by 1.6% on average. Its competing phases and elements may have used any of our builds. Put on one zero, their energies agreed within 0.13 meV per atom in nine of ten, but about one magnetic run in fifty ended in another state."}, "notes": ["A learned potential took the relaxation's first steps, and DFT finished it. No distortion of lower symmetry was looked for, except any that an order of spins or orbitals brings, so the crystal may be unstable against one.", "The values with spin–orbit coupling rest on a further run, with no atom moved. All the others leave it out.", "The hull is built from a list of measured and predicted phases of these elements, in the same method. Most of those were relaxed by a learned potential and then loosely by DFT, which in a few left the potential's cell as it was.", "A label such as S1 counts that element's sites, in the structure's order.", "The formation energy is relative to solid Hg, hcp Zn and orthorhombic S₈."], "caution": "Some of these results are doubtful; see the notes after them.", "values": {"formation_energy_eV_per_atom": -0.589, "energy_above_hull_meV_per_atom": 22, "cohesive_energy_eV_per_atom": 2.55, "band_gap_eV": 1.07, "gap_is_direct": true, "least_direct_gap_eV": 1.07, "density_g_per_cm3": 6.09, "volume_Å3_per_atom": 22.52, "magnetic_order": "none", "formation_energy_with_spin_orbit_eV_per_atom": -0.596, "band_gap_with_spin_orbit_eV": 1.06, "least_direct_gap_with_spin_orbit_eV": 1.06, "dimensions_of_bonding": 3, "is_polar": true, "nearest_neighbours_Å": {"Zn–S": 2.33, "Hg–S": 2.56}, "neighbours": {"Hg": "4 S (2 at 2.56 and 2 at 2.57 Å) [HgS₄ tetrahedron]", "Zn": "4 S (1 at 2.33 and 3 at 2.34 Å) [ZnS₄ tetrahedron]", "S1": "2 Zn at 2.33 and 2.34 Å and 2 Hg at 2.56 and 2.57 Å", "S2": "2 Zn at 2.34 Å and 2 Hg at 2.56 and 2.57 Å"}, "shortest_distances_of_other_pairs_Å": {"Hg–Zn": 3.92, "Zn–Zn": 3.97, "Hg–Hg": 3.98}, "lowest_mixture_of_other_formulas": [{"formula": "HgS", "space_group": "P3_221", "share_of_atoms": 0.5, "formation_energy_eV_per_atom": -0.24, "structure_is_from": "the Materials Project"}, {"formula": "ZnS", "space_group": "F-43m", "share_of_atoms": 0.5, "formation_energy_eV_per_atom": -0.982, "structure_is_from": "the Materials Project"}], "energy_above_that_mixture_meV_per_atom": 22}, "structure": {"cell": {"a": 6.876, "b": 8.001, "c": 6.549}, "sites": [["Hg", "4a", 0.0878, 0.1244, 0], ["Zn", "4a", 0.0781, 0.6258, 0.0032], ["S", "4a", 0.0664, 0.6099, 0.6467], ["S", "4a", 0.0975, 0.1397, 0.6096]], "relaxed_in": "r²SCAN", "before_relaxation": {"source": "a calculated one from the Alexandria database", "space_group": "Pna2_1", "cell": {"a": 6.959, "b": 8.088, "c": 6.615}, "sites": [["Hg", "4a", 0.0883, 0.124, 0], ["Zn", "4a", 0.0781, 0.6257, 0.0022], ["S", "4a", 0.0664, 0.6101, 0.6452], ["S", "4a", 0.0977, 0.1399, 0.6088]]}}, "notes_on_the_results": {"notes": ["Through its 4 S, Hg shares corners with 4 Hg (Hg–S–Hg 102 to 103°) and 8 Zn. Through its 4 S, Zn shares corners with 8 Hg and 4 Zn (Zn–S–Zn 116 to 117°).", "Another structure of this formula, one built by analogy in space group P-4m2, lies 11 meV per atom above the crystal.", "No moments survive from a start with parallel spins.", "The band gap is direct, at Γ.", "Without spin–orbit coupling, a narrow gap in r²SCAN of a compound of Sb, Te, Hg or Tl can be too wide as well as too narrow."]}, "run_times": {"relaxation_and_ground_state": ["The learned potential PET-MAD, first guess at the structure, which DFT may not use (16 atoms): 14 s on 4 vCPUs (Intel Xeon).", "r²SCAN single point, 3 runs (16 atoms): from 13 s (3×3×3 k-mesh) to 49 s (120 k-points) on 4 vCPUs (AMD EPYC), summing to 89 s.", "r²SCAN relaxation (16 atoms, 36 k-points, 4 steps): 13 s on 16 vCPUs (AMD EPYC).", "r²SCAN single point with band energies (16 atoms, 36 k-points, bands at 66 k-points): 19 s on 16 vCPUs (AMD EPYC).", "r²SCAN single point with band energies (16 atoms, 36 k-points, bands at 4 k-points): 20 s on 4 vCPUs (AMD EPYC).", "r²SCAN+SOC single point with band energies (16 atoms, 3×3×3 k-mesh, bands at 11 k-points): 24 s on 16 vCPUs (AMD EPYC).", "Together these used 23 vCPU-minutes."]}}